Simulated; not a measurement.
{"formula": "C16H12N6Pd", "space_group": "P2_1/c", "property": "band gap", "method": {"name": "HSE06, without phonons or spin–orbit coupling, but for the values that name the coupling", "program": "dft", "known_error": ""}, "notes": ["Coordinates of k are in the reciprocal axes of the conventional cell."], "structure": {"cell": {"a": 11.425, "b": 5.129, "c": 14.312, "beta": 124.49}, "sites": [["Pd", "2a", 0, 0, 0], ["C", "4e", 0.0234, 0.0635, 0.3875], ["C", "4e", 0.1113, 0.611, 0.8801], ["C", "4e", 0.1271, 0.6012, 0.1727], ["C", "4e", 0.2297, 0.0478, 0.7647], ["C", "4e", 0.2475, 0.5246, 0.9638], ["C", "4e", 0.3017, 0.6287, 0.6884], ["C", "4e", 0.3711, 0.5214, 0.32], ["C", "4e", 0.4081, 0.7355, 0.2821], ["N", "4e", 0.1064, 0.2375, 0.4712], ["N", "4e", 0.1648, 0.6926, 0.6356], ["N", "4e", 0.2431, 0.1863, 0.5183], ["H", "4e", 0.08, 0.7765, 0.8246], ["H", "4e", 0.1969, 0.2118, 0.7925], ["H", "4e", 0.3227, 0.0361, 0.1524], ["H", "4e", 0.3487, 0.6037, 0.988], ["H", "4e", 0.4525, 0.0902, 0.8926], ["H", "4e", 0.4822, 0.2034, 0.6754]], "relaxed_in": "r²SCAN+rVV10", "starting_structure": "a measured one from the Crystallography Open Database"}, "values": {"band_gap_eV": 3.31, "gap_type": "direct", "valence_top_at": "Γ", "conduction_bottom_at": "Γ", "least_direct_gap_eV": 3.31, "band_gap_with_spin_orbit_eV": 3.28}, "ground_state": {"method": "r²SCAN+rVV10", "program": "dft", "energy_above_hull_meV_per_atom": 231, "band_gap_eV": 2.42, "magnetic_order": "none"}, "notes_on_the_results": {"notes": ["The valence bands are as high at the zone-boundary point k = (0.5, 0.5, 0), to within 0.01 eV.", "The gap with spin–orbit coupling is HSE06's, less the 0.03 eV that the coupling takes from the gap in r²SCAN on this structure."]}, "run_times": {"this_property": ["HSE06 single point with band energies (70 atoms, 18 k-points, bands at 6 k-points): 74 s on 32 vCPUs (Intel Xeon).", "r²SCAN single point, 2 runs (70 atoms): 11 s (16 k-points) and 26 s (60 k-points) on 16 vCPUs (Intel Xeon).", "r²SCAN single point with band energies, 2 runs (70 atoms, 16 k-points): 8 s (bands at 22 k-points) and 45 s (bands at 46 k-points) on 16 vCPUs.", "r²SCAN+SOC single point with band energies (70 atoms, 16 k-points, with a search for the band edges over many further k-points): 46 s on 16 vCPUs (Intel Xeon).", "Together these used 76 vCPU-minutes.", "Of these, the runs added for a study of the band edges with spin–orbit coupling (methods run: r²SCAN, r²SCAN+SOC) used 36 vCPU-minutes.", "A calculation may also rest on runs that weren't added for it."]}}